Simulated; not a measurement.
{"formula": "PuZrAs2", "space_group": "R-3m", "property": "optical response and colour of a metal", "method": {"name": "r²SCAN", "program": "dft", "known_error": "In our tests on 21 metals, its reflectance near 633 nm missed the measured one by 4 percentage points in the median, but by 19 to 28 in copper, TiN and AuAl₂, and in an earlier test by 38 in VN."}, "notes": ["The spectrum is that of independent particles, without local fields or spin–orbit coupling. The free electrons' damping isn't calculated, but taken as 0.1 eV. The transitions between bands are smeared by 0.1 eV, and their lifetimes, which would smooth peaks and dips, are left out.", "A reflectance is a flat surface's at normal incidence, and the colour is that of its mirror reflection in daylight. They and ε are means over polarisations. The film is free-standing and has that mean ε, and the sunlight is AM1.5G. The sphere is far smaller than the wavelength, and a value for a range is a mean over photon energy.", "These are the figures of the magnetic order that is given, and can change much with that order. The plasma energy and colour can be far off if the moments are false. Correlation, which makes the electrons of a narrow f band heavier, is left out, so the real plasma energies are probably lower. r²SCAN misplaces the f levels of Pu, so the transitions from or to them are unreliable.", "The remaining notes are on the crystal's structure and ground state.", "A partly filled 5f shell has several states in r²SCAN, and a calculation can end in one that is up to 0.1 eV per atom above the lowest, with another gap and another ranking of the magnetic orders. In our tests, r²SCAN's volumes for metals with moments on plutonium ran from 6% too small to 10% too large.", "The ground state's moments on plutonium are the spins alone, without the orbital moments that spin–orbit coupling brings. The real moments on plutonium, and their order, may be quite different, and in many such metals they vanish.", "DFT can miss strong correlation in the 5f bands of plutonium, so the real states at the Fermi level may be quite different.", "r²SCAN can give a metal moments that are too large, or that the real one lacks, and can choose the wrong order."], "caution": "Some of these results are doubtful; see the notes after them.", "values": {"unscreened_plasma_energy_of_free_electrons_eV": null, "polarisation_of_plasmon_and_onset": "none, as they are those of the mean ε", "lowest_plasmon_eV": null, "interband_onset_eV": null, "reflectance_percent": {"450 nm": 40, "550 nm": 40, "633 nm": 42, "650 nm": 44}, "permittivity_at_633_nm": {"ε1": 3.1, "ε2": 13}, "interband_ε2": {"0.5 eV": 25, "0.75 eV": 37, "1 eV": 50, "1.25 eV": 28, "1.5 eV": 19, "2 eV": 13, "3 eV": 11, "5 eV": 10}, "colour_CIELAB": {"L*": 70, "a*": 2, "b*": 1, "C*": 3}, "sunlight_absorbed_by_an_opaque_piece_percent": 51, "daylight_through_a_10_nm_film_percent": 35, "width_of_hyperbolic_range_eV": 0.0, "absorption_of_a_small_sphere_in_water_um2_per_um3": {"400 to 700 nm": 16, "700 to 1350 nm": 6.1}, "mean_interband_ε2_from_800_to_2500_nm": 34}, "structure": {"cell": {"a": 3.965, "c": 19.941}, "sites": [["Pu", "3a", 0, 0, 0], ["Zr", "3b", 0, 0, 0.5], ["As", "6c", 0, 0, 0.244]], "relaxed_in": "r²SCAN", "starting_structure": "a calculated one from the Alexandria database"}, "ground_state": {"method": "r²SCAN", "program": "dft", "energy_above_hull_meV_per_atom": 0, "magnetic_order": "antiferromagnetic"}, "notes_on_the_results": {"notes": ["In this method it is a semimetal, whose few free carriers depend on how the Fermi level is smeared. Their plasma energy comes out about 0.7 eV (0.8 across c and 0.3 along c), which is too rough to count as a value, and the plasmon gets none either.", "Up to 8 eV, the mean ε₂ of the transitions between bands has a local peak of 56 at 0.9 eV. It is already over 1 at 0.3 eV, the lowest energy that is looked at, so no onset is given.", "At 633 nm, depending on the polarisation, it reflects 45% across c and 37% along c, a contrast of 9 points by the unrounded values.", "The absorption of a small sphere of it in water has no strong, clear peak between 0.5 and 5 eV, but rises to 43 μm² per μm³ by 5 eV. The sphere's plasmon needs ε₁ near −3.5 and a small ε₂.", "From 5.39 eV to 6.30 eV, ε₁ is negative for one polarisation and positive for another, and that is the widest of several such stretches. But to count as hyperbolic it has to be larger in size than ε₂ in both, and no such range is 0.05 eV wide. Within that stretch it comes nearest at 6.14 eV, where ε is −1.3 + 8.2i across c and 1.5 + 8.9i along c.", "The remaining notes are on the crystal's structure and ground state.", "The ground state's bands, in r²SCAN, touch or overlap only slightly, and that functional can close a real gap."]}, "run_times": {"this_property": ["r²SCAN single point with independent-particle optics (8 atoms, 675 k-points, 86 empty bands, k·p interpolation between the k-points, spin-polarised): 24 min on 16 vCPUs (Intel Xeon)."]}}